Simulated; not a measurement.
{"formula": "NH2TeF5", "space_group": "P2_1", "property": "relaxed structure and formation energy", "method": {"name": "r²SCAN+rVV10", "program": "dft", "known_error": "On molecular and organic crystals with hydrogen in our tests, none with a Hubbard U, it put 14 formation energies 0.1 eV per atom below their measured enthalpies, and made volumes 5% too small, on average. Its competing phases and elements may have used any of our builds. Put on one zero, their energies agreed within 0.13 meV per atom in nine of ten, but about one magnetic run in fifty ended in another state."}, "notes": ["The values with spin–orbit coupling rest on a further run, with no atom moved. All the others leave it out.", "The hull is built from a list of measured and predicted phases of these elements, in the same method. Most of those were relaxed by a learned potential and then loosely by DFT, which in a few left the potential's cell as it was.", "The formation energy leaves out zero-point energy, which matters with so much hydrogen, and in our tests those of compounds rich in N–H bonds lay 0.06 to 0.19 eV per atom below their measured enthalpies.", "The cohesive energy is relative to free atoms, and not to free molecules.", "A label such as H1 counts that element's sites, in the structure's order.", "Our list of phases has no other structure of this formula, so none was compared.", "In a crystal of molecules, the gap in r²SCAN+rVV10 was typically 35 to 45% narrower than by G₀W₀ in our tests."], "values": {"formation_energy_eV_per_atom": -1.537, "energy_above_hull_meV_per_atom": 207, "cohesive_energy_eV_per_atom": 3.36, "band_gap_eV": 3.45, "gap_is_direct": false, "least_direct_gap_eV": 3.61, "density_g_per_cm3": 3.76, "volume_Å3_per_atom": 11.72, "magnetic_order": "none", "formation_energy_with_spin_orbit_eV_per_atom": -1.529, "band_gap_with_spin_orbit_eV": 3.46, "least_direct_gap_with_spin_orbit_eV": 3.62, "dimensions_of_bonding": 0, "is_polar": true, "nearest_neighbours_Å": {"N–H": 1.02, "Te–F": 1.85}, "neighbours": {"N": "2 H at 1.02 Å (109° apart) and 1 Te at 1.94 Å", "H1 and H2": "1 N at 1.02 Å, facing 1 F at 2.12 to 2.20 Å (N–H···F 143 to 153°)", "Te": "5 F (1 at 1.85, 2 at 1.86 and 2 at 1.87 Å) and 1 N at 1.94 Å [TeF₅N octahedron, angles 85 to 97°]", "F1, F2, F3, F4 and F5": "1 Te at 1.85 to 1.87 Å"}, "lowest_mixture_of_other_formulas": [{"formula": "TeF4", "space_group": "P2_12_12_1", "share_of_atoms": 0.556, "formation_energy_eV_per_atom": -2.272, "structure_is_from": "the Materials Project"}, {"formula": "NH4(HF)3F", "space_group": "R3c", "share_of_atoms": 0.222, "formation_energy_eV_per_atom": -1.365, "structure_is_from": "the Materials Project"}, {"formula": "NH4HF2", "space_group": "Pmna", "share_of_atoms": 0.148, "formation_energy_eV_per_atom": -1.183, "structure_is_from": "the Materials Project"}, {"formula": "N2", "space_group": "P4_2/mnm", "share_of_atoms": 0.074, "formation_energy_eV_per_atom": -0.047, "structure_is_from": "the Materials Project"}], "energy_above_that_mixture_meV_per_atom": 207}, "measured": ["Measured at 160 K: a = 5.163 Å, b = 9.083 Å, c = 5.262 Å and β = 112.22° (Fir et al., Inorganic Chemistry, 2006; COD 4331714). The relaxed volume is 7.7% smaller. In the measured cell, the relaxed fractional coordinates put every atom but H within 0.20 Å of its measured place, and every H within 0.51 Å. A measured place of H is often rough, above all where it was found with X-rays, which hardly see H and put it too near the atom that it is bonded to.", "Measured: volume 12.69 Å³/atom (160 K, diffraction)."], "structure": {"cell": {"a": 5.096, "b": 8.757, "c": 5.104, "beta": 112.17}, "sites": [["N", "2a", 0.2649, 0, 0.5046], ["H", "2a", 0.2958, 0.0255, 0.7091], ["H", "2a", 0.456, 1.0014, 0.4838], ["Te", "2a", 0.0206, 0.1542, 0.2614], ["F", "2a", 0.2083, 0.6551, 0.5278], ["F", "2a", 0.2225, 0.7964, 0.9769], ["F", "2a", 0.2206, 0.51, 0.9776], ["F", "2a", 0.2263, 0.1572, 0.0259], ["F", "2a", 0.2228, 0.3235, 0.46]], "relaxed_in": "r²SCAN+rVV10", "before_relaxation": {"source": "a measured one from the Crystallography Open Database", "space_group": "P2_1", "cell": {"a": 5.163, "b": 9.083, "c": 5.262, "beta": 112.22}, "sites": [["N", "2a", 0.242, 0, 0.482], ["H", "2a", 0.272, 0.0212, 0.657], ["H", "2a", 0.369, 0.9882, 0.406], ["Te", "2a", 0.0236, 0.1615, 0.2535], ["F", "2a", 0.1993, 0.6712, 0.5414], ["F", "2a", 0.212, 0.7999, 0.97], ["F", "2a", 0.217, 0.5251, 0.977], ["F", "2a", 0.2181, 0.1632, 0.0208], ["F", "2a", 0.244, 0.3111, 0.458]]}}, "notes_on_the_results": {"notes": ["DFT reaches this structure both by itself and after a learned potential has taken the relaxation's first steps. No distortion of lower symmetry was looked for, except any that an order of spins or orbitals brings, so the crystal may be unstable against one.", "Its volume ends 8% smaller than in the measured structure from which it began. The calculation leaves out thermal and zero-point expansion.", "The strongest bonds, judged by their lengths, form separate NH₂TeF₅ groups, and the shortest contact between those is H–F at 2.12 Å. Between atoms other than H it is F–F at 2.86 Å.", "The formation energy is relative to N₂ molecules, H₂ molecules, trigonal Te and F₂ molecules.", "No moments survive from a start with parallel spins.", "The band gap is indirect, from the zone-boundary point k = (0.5, 0, −0.5) to Γ. The least direct gap lies at Γ. Here k is in the reciprocal axes of the conventional cell."]}, "run_times": {"relaxation_and_ground_state": ["r²SCAN+rVV10 single point, 2 runs (18 atoms, 48 k-points, spin-polarised): 9 to 17 s each on 16 vCPUs (Intel Xeon).", "r²SCAN+rVV10 single point (18 atoms, 32 k-points): 17 s on 4 vCPUs (Intel Xeon).", "r²SCAN+rVV10 relaxation, 4 runs (18 atoms): from 13 s (32 k-points, 9 steps) to 22 s (48 k-points, 11 steps) on 16 vCPUs (Intel Xeon), summing to 67 s.", "r²SCAN+rVV10 single point with band energies (18 atoms, 48 k-points, bands at 86 k-points): 13 s on 16 vCPUs (Intel Xeon).", "r²SCAN+rVV10 single point with band energies (18 atoms, 48 k-points, bands at 10 k-points): 24 s on 4 vCPUs (Intel Xeon).", "r²SCAN+rVV10+SOC single point with band energies (18 atoms, 32 k-points, bands at 14 k-points): 15 s on 16 vCPUs (Intel Xeon).", "Together these used 35 vCPU-minutes."]}}